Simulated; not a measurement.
{"title": "Selective deposition: HfCp(NMe₂)₃ [(cyclopentadienyl)tris(dimethylamido)hafnium] on a layer of the inhibitor NMe₃ [trimethylamine] on bare Ru(0001)", "layer": {"each_molecule_binds_by": "NMe₃ → C₃H₈N* + ½ H₂", "molecules_in_the_full_cell": 5, "molecules_per_nm2": 3.2, "note": "The layer is taken as given here, whether or not it would form and last at a process's temperature."}, "notation": "A star marks what is bound to the surface, and an inhibitor's group is written as its formula in square brackets.", "series": [{"series": "Selective deposition: HfCp(NMe₂)₃ [(cyclopentadienyl)tris(dimethylamido)hafnium] on a layer of NMe₃ [trimethylamine] on each surface", "what_changes": "the surface"}, {"series": "Selective deposition: each precursor on a layer of NMe₃ [trimethylamine] on bare Ru(0001)", "what_changes": "the precursor"}, {"series": "Selective deposition: HfCp(NMe₂)₃ [(cyclopentadienyl)tris(dimethylamido)hafnium] on a layer of each inhibitor on bare Ru(0001)", "what_changes": "the inhibitor"}], "method": {"slab": "The slab was cut from the bulk crystal, with 4 atomic layers. The lowest 2 are held at the bulk's places. Its pattern was then repeated in a wider cell. Learned potentials proposed the layer's packing. For this record DFT relaxed all but the 50 held atoms of the slab's 160 (Ru₁₀₀C₁₅H₄₀N₅), in a periodic cell of 13.49 by 13.49 Å at 120° (1.57 nm²) that is 30 Å high. Those atoms and that height are the full layer's.", "dft": "Plane-wave PAW DFT, with a cutoff of 510 eV (around which the plane waves fade out), a 2×2 mesh of k-points shifted from Γ by 0.5 and 0.5 of a step, Gaussian smearing of 0.2 eV and a dipole correction. Each gas is one molecule in a box, at the same cutoff. Structures were converged on r²SCAN+rVV10's own forces, to 0.05 eV/Å, or at worst 0.1, unless a doubt says otherwise, by our optimiser, in which a learned potential only chooses the next point. Each energy is then a single point with a search for lower electronic states, magnetic ones included. The values in optB88-vdW and rev-vdW-DF2 are such single points on r²SCAN+rVV10's structures, and not those methods' own minima or saddles.", "search": "The structures were proposed by the potential PET-MAD (PET-MAD-S 1.6, learned from r²SCAN without spin), with D3(BJ) added. For binding, the whole precursor was dropped on the layer from up to 28 starts, and the lowest were briefly annealed with the layer. A reaction's own start counts as bound too, unless the potential's way in to it has a hump that would hinder it. A lower start behind such a hump is noted, or listed as a reaction if it binds by over 1.8 eV. Each search's energies count from the lowest, in DFT, of a few forms of the layer alone, among them any lower one that it had itself made. These reactions were searched, unless a note says otherwise: the sort that is fastest on the clean face and up to two others, at the roomiest places that the layer leaves, and the likeliest of a few sorts of attack on the inhibitor. For each, the precursor was lowered into the layer from up to 28 starts, held with its bonds half made, and annealed. The lowest structures were climbed to saddles, or scanned along those bonds. Where the top was low, the precursor was also drawn back out by stages, to look for a higher point on its way in. DFT then converged the best path's top and its products, but didn't follow the path between them. A saddle has a negative curvature in DFT along the reacting bonds, and may have soft unstable motions besides. Where none was reached, the top is a structure that springs held, without the springs' energy, which can lie above or below the true saddle. Where the way in has a top too, the values are for the one whose free energy at 500 K is estimated to be higher, and each rate takes whichever is higher by its own method and temperature. A second learned potential also annealed some of the best structures, and its structure is used where DFT found that clearly lower. A lower pose or path, or another reaction altogether, may exist.", "states": "All of these are r²SCAN+rVV10's, unless a key names another method. An atom's number is its place in the cell, and a bonded neighbour is any atom within about 1.3 times the sum of the covalent radii, which at a saddle can be a mere contact. Energies count from the surface before the step, with any arriving gas far away. The dipole is the whole cell's, and is positive where its positive end is on top. The room above a site is the mean distance to the inhibitors' nearest heavy atom from points 1.5, 3 and 4.5 Å above it, each counted up to 6 Å. Positions are those of the precursor and the atoms that hold it, with the vacuum along +z.", "rates": "Rates are by transition-state theory, from each named method's energies on r²SCAN+rVV10's structures, with a value for each temperature. The spread is the range of the methods' logarithms. rev-vdW-DF2 and optB88-vdW are close kin, so their agreement shows little. Gases are ideal, with their translation, rigid rotation, symmetry number and spin. Estimated vibrations come from a rule of ours, which turns a gas's rigid motions into soft vibrations and is fitted to calculated ones, so their prefactors are only typical ones. On 919 calculated states, most of them outside that fit, it misses the free energy's thermal part by 12% on average (about 13-fold in a rate at 280 °C), and by far more with bulky ligands, so it's shifted to match a like calculated state where there is one. For a bulky precursor that is bonded or reacting on an insulator's layer, that shift instead comes from fits of ours to how tightly its structure is held, made on about 4,000 calculated states. With each face left out in turn, they miss those states' thermal part by 5% on average (about threefold in a rate at 250 °C). They're less sure in the most crowded states, and at a top that is no saddle. On a conductor's layer the same fits are used, and are less sure, since they were made on insulators. They're corrected there by half of their mean miss on the clean face, for that precursor or else for others. Every site is taken to cover 0.2 nm², to match the calculated one, to ignore its neighbours and to trap each molecule that strikes it while it's empty. Desorption follows from that by detailed balance. “At once” marks a constant over kT/h, about 10¹³ s⁻¹, where this theory fails and no spread is given. A reaction's rate is how fast an unreacted site is converted for good, if that were its only reaction. A product can fall back until its by-product leaves, or until a further step uses it up, which is assumed to take a second. Only the time that a site spends unreacted is counted, so a rate can exceed that step's. An H atom that splits off an arriving molecule on a metal is assumed not to return. The rate includes the wait for a molecule, so it can't exceed the collisions, and methods that all reach that limit may still differ on the barrier. Tunnelling, other conformers and a weakly bound molecule's free gliding are left out, so the spread isn't the whole error. These are single steps on an ideal face, and not rates of growth."}, "known_errors": ["This method's transition states missed our check against measurements: r²SCAN+rVV10 put 18 of 19, mostly of small molecules on silicon and metals, lower against the gas than experiments do, and was off by 0.38 eV on average (76% of their mean size, or 3.7 decades in a rate at 250 °C), and rev-vdW-DF2 by 0.30 eV (59%). A second check judged r²SCAN+rVV10's mean errors by pass marks that we fixed beforehand. Its measurements are mostly of small molecules, and its desorptions mostly of weakly bound ones, near 200 K. The 55 free-energy barriers to desorption from metals were 22% off, mostly too high, which passes, but is no better than guessing one value for all (rev-vdW-DF2 was 30% off, mostly too low, and misses). Without Au and Ag r²SCAN+rVV10's error is 32%, which would miss. The 31 on bare oxides and graphite were 18% off, which passes (rev-vdW-DF2 was 29% off, and misses). The 20 prefactors of desorption were 1.5 decades off, mostly too high, which only just passes, but is no better than guessing one value for all. The 16 free-energy barriers to a first reaction on metals were 26% off, mostly too low, which misses (rev-vdW-DF2 was 26% off, mostly too low, and misses). The 14 free-energy barriers to a layer's decomposition on metals were 51% off, mostly too high, which misses, and is no better than guessing one value for all (rev-vdW-DF2 was 50% off, and misses). The worst was four times too high, in a perfect layer that left its fragments no free site, and 3 more layers gave no value. The 10 chances that a precursor reacts at a collision were 4.2 decades off, too high in 8, which misses, and is no better than guessing one value for all (rev-vdW-DF2 was 4.0 decades off, too high in 8, and misses). About half of those references are our estimates from the dose that saturates a face, whereas the calculation is for its best site. The 12 chances that H₂ or CH₄ reacts at a collision with a metal were 1.6 decades off, too high in 12, which passes (rev-vdW-DF2 was 1.0 decades off, too high in 10, and passes). The 43 full layers' densities were 27% off, which misses. On metals the outcome was right for 42 of 43 molecules that react on heating, and 18 of 27 that leave whole, which misses. Another 5 of its slowest cases hadn't ended. No rate was checked for a precursor of Mo, Ru or Hf, on a native oxide, or for any precursor on a layer.", "The layer is one packing in a small periodic cell, on an ideal slab, and a missing molecule repeats in every cell. A real layer has a range of gaps, and boundaries and dirt, and can spread aside to make room. A co-reactant can also change it, as by hydrolysing a silane's remaining ligands. So these numbers don't say whether a real film grows. No barrier in a layer has been checked against a measurement.", "Forty cases on layers were searched again, from another seed and with twice the effort. In r²SCAN+rVV10, 76 bound states moved by 0.06 eV on average (5% of the binding), and three were lower by 0.2 to 0.9 eV. 126 reactions' tops moved by 0.15 eV (13% of their mean distance from the gas's level): 12 were lower by 0.2 to 1.3 eV, and 14 higher by 0.2 to 1.0. So the fastest rate at 250 °C moved over a hundredfold on 17 of 75 faces. Both searches share their potentials and their rules for sites, and can miss the same path.", "Outside the rates, energies are electronic ones, extrapolated to no smearing, with no zero-point, thermal or entropy terms and no spin–orbit coupling. They hold for this slab and coverage, and the slab's size wasn't varied for this case.", "These are calculated steps on ideal slabs, and no forecast of whether or where a film grows, even where the methods agree. A rule that we built on such steps called 22 of 50 published cases of selective deposition rightly (44%), where always saying “no selectivity” gets 25."], "on_the_full_layer": {"the_layer_alone": {"room_above_the_roomiest_site_Å": 2.8, "work_function_eV": 2.68, "dipole_e_Å": 2.15}, "binding": {"value": {"quantity": "adsorption energy of the whole precursor, which is negative where it binds", "eV": {"r²SCAN+rVV10": -0.88, "optB88-vdW": -0.99, "rev-vdW-DF2": -0.71}, "agreement": "The slab's 3 methods with dispersion agree on the sign, and span 0.28 eV, or 32% of r²SCAN+rVV10's value."}, "held_by": "no bond or hydrogen bond, going by distances", "shortest_distances_Å": {"its H to an inhibitor's H": 2.09}, "height_of_its_Hf_above_the_undisturbed_layer's_highest_heavy_atom_Å": 3.4, "bader_charge_of_the_bound_molecule_e": -0.02}, "reactions": [{"sort": "scission of one of its C–H bonds", "equation": "HfCp(NMe₂)₃ → C₁₁H₂₂HfN₃* + H*, by C–H scission", "outcome": "DFT converged a saddle.", "doubts": ["Some of these results are doubtful; see the notes after them."], "values": [{"quantity": "energy of the saddle, from the layer and the gas apart", "eV": {"r²SCAN+rVV10": 0.58, "optB88-vdW": 0.51, "rev-vdW-DF2": 0.83}, "agreement": "The slab's 3 methods with dispersion agree on the sign, and span 0.32 eV, or 55% of r²SCAN+rVV10's value."}, {"quantity": "barrier, from the bound precursor to the saddle", "eV": {"r²SCAN+rVV10": 1.46, "optB88-vdW": 1.5, "rev-vdW-DF2": 1.54}, "agreement": "The slab's 3 methods with dispersion span 0.08 eV, or 5% of r²SCAN+rVV10's value."}, {"quantity": "that top less the same reaction's on the clean face, each from its own reactants apart, in its own cell and at its own best site, which needn't be the same one", "eV": {"r²SCAN+rVV10": 3.63, "optB88-vdW": 2.69, "rev-vdW-DF2": 3.16}, "agreement": "The slab's 3 methods with dispersion agree on the sign, and span 0.94 eV, or 26% of r²SCAN+rVV10's value."}, {"quantity": "reaction energy with all the products on the surface, from the layer and the gas apart", "eV": {"r²SCAN+rVV10": 0.1, "optB88-vdW": 0.03, "rev-vdW-DF2": 0.38}, "agreement": "The slab's 3 methods with dispersion agree on the sign, and span 0.35 eV, about a value near zero."}], "states": [{"state": "the reaction's top", "energy_eV": 0.58, "lengths_Å": {"C181–H186": 1.63, "H186–Ru88": 1.71, "C181–Ru88": 2.43}, "height_of_its_Hf_above_the_undisturbed_layer's_highest_heavy_atom_Å": 2.2, "bonded_neighbours_Å": {"Ru88": "H186 1.71, C181 2.43, 9 Ru at 2.66 to 2.75", "C181": "H184 1.09, H185 1.10, N182 1.42, Ru88 2.43", "H186": "Ru88 1.71"}, "bader_charges_e": {"Ru88": 0.05, "C181": 0.24, "H186": -0.08}, "work_function_eV": 2.62, "dipole_e_Å": 2.2}, {"state": "the products on the surface", "energy_eV": 0.1, "lengths_Å": {"C181–H186": 2.48, "H186–Ru88": 1.85, "C181–Ru88": 2.27}, "height_of_its_Hf_above_the_undisturbed_layer's_highest_heavy_atom_Å": 2.2, "bonded_neighbours_Å": {"Ru88": "H186 1.85, C181 2.27, 9 Ru at 2.65 to 2.82", "C181": "H184 1.09, H185 1.09, N182 1.44, Ru88 2.27", "H186": "Ru87 1.81, Ru88 1.85, Ru83 1.85"}, "bader_charges_e": {"Ru88": 0.15, "C181": 0.17, "H186": -0.27}, "work_function_eV": 2.83, "dipole_e_Å": 2.01}], "positions_Å": {"the reaction's top": "Ru88 4.04 5.44 12.43; Hf161 3.53 4.36 17.71; C162 4.61 4.42 19.95; C163 4.01 3.14 19.86; C164 4.69 2.40 18.86; C165 5.72 3.22 18.34; C166 5.67 4.47 19.00; H167 4.32 5.22 20.61; H168 3.16 2.81 20.44; H169 4.47 1.40 18.55; H170 6.40 2.95 17.54; H171 6.31 5.32 18.83; C172 1.40 1.94 18.11; N173 1.82 3.22 17.60; C174 0.78 3.74 16.72; H175 1.17 1.24 17.30; H176 2.18 1.48 18.73; H177 0.49 2.03 18.72; H178 0.63 3.13 15.82; H179 -0.19 3.80 17.25; H180 1.03 4.75 16.40; C181 3.64 5.26 14.81; N182 4.45 4.86 15.91; C183 5.79 5.33 15.73; H184 2.64 4.83 14.87; H185 3.59 6.35 14.69; H186 4.30 4.30 13.67; H187 5.81 6.42 15.55; H188 6.42 5.11 16.59; H189 6.24 4.87 14.83; C190 3.44 7.42 17.91; N191 2.71 6.18 18.12; C192 1.56 6.40 18.97; H193 3.84 7.83 18.85; H194 4.27 7.26 17.21; H195 2.79 8.20 17.48; H196 1.02 5.46 19.13; H197 0.86 7.12 18.52; H198 1.84 6.80 19.96"}, "notes_on_the_results": {"doubts": ["Its saddle wasn't followed down to the reactants and the products.", "The search moved inhibitors by up to 2.2 Å across the face, and the energies include that. No barrier to those moves was calculated, so the layer may block more than this shows."]}}, {"sort": "scission of its Hf–NMe₂ bond", "equation": "HfCp(NMe₂)₃ → Hf(C₅H₅)(NMe₂)₂* + NMe₂*, where the product has changes beyond this equation (1 C–H bond parted)"}, {"sort": "an attack at the N that anchors the inhibitor, with a ligand going to the face's Ru", "equation": "[C₃H₈N]* + HfCp(NMe₂)₃ → NMe₂* + [C₃H₈N]Hf(C₅H₅)(NMe₂)₂*", "outcome": "DFT converged a saddle. On the way in between the inhibitors, the potential found no hump that lay above both its own top of the reaction and a level 1.1 eV under the gas.", "doubts": ["Some of these results are doubtful; see the notes after them."], "values": [{"quantity": "energy of the saddle, from the layer and the gas apart", "eV": {"r²SCAN+rVV10": 1.58, "optB88-vdW": 1.42, "rev-vdW-DF2": 1.85}, "agreement": "The slab's 3 methods with dispersion agree on the sign, and span 0.43 eV, or 27% of r²SCAN+rVV10's value."}, {"quantity": "barrier, from the bound precursor to the saddle", "eV": {"r²SCAN+rVV10": 2.45, "optB88-vdW": 2.41, "rev-vdW-DF2": 2.56}, "agreement": "The slab's 3 methods with dispersion span 0.15 eV, or 6% of r²SCAN+rVV10's value."}, {"quantity": "reaction energy with all the products on the surface, from the layer and the gas apart", "eV": {"r²SCAN+rVV10": 0.61, "optB88-vdW": 0.49, "rev-vdW-DF2": 0.87}, "agreement": "The slab's 3 methods with dispersion agree on the sign, and span 0.38 eV, or 62% of r²SCAN+rVV10's value."}], "states": [{"state": "the reaction's top", "energy_eV": 1.58, "lengths_Å": {"Hf161–N126": 2.35, "Hf161–N173": 2.64, "N173–Ru89": 2.63}, "height_of_its_Hf_above_the_undisturbed_layer's_highest_heavy_atom_Å": 1.6, "bonded_neighbours_Å": {"Ru89": "9 Ru at 2.60 to 2.74", "N126": "C128 1.46, C127 1.47, C125 1.51, Hf161 2.35", "Hf161": "N191 2.06, N182 2.10, N126 2.35, N173 2.64, C165 2.52, C162 2.53, C166 2.53, C163 2.54, C164 2.55", "N173": "C174 1.44, C172 1.44, Hf161 2.64"}, "bader_charges_e": {"Ru89": 0.08, "N126": -1.12, "Hf161": 2.38, "N173": -1.14}, "work_function_eV": 2.75, "dipole_e_Å": 2.08}, {"state": "the products on the surface", "energy_eV": 0.61, "lengths_Å": {"Hf161–N126": 2.25, "Hf161–N173": 4.74, "N173–Ru89": 2.14}, "height_of_its_Hf_above_the_undisturbed_layer's_highest_heavy_atom_Å": 2.0, "bonded_neighbours_Å": {"Ru89": "N173 2.14, 9 Ru at 2.56 to 2.76", "N126": "C128 1.46, C127 1.46, C125 1.51, Hf161 2.25", "Hf161": "N191 2.02, N182 2.05, N126 2.25, C164 2.47, C165 2.51, C163 2.54, C166 2.57, C162 2.58, C125 2.85", "N173": "C174 1.45, C172 1.46, Ru89 2.14, Ru84 2.24"}, "bader_charges_e": {"Ru89": 0.15, "N126": -1.17, "Hf161": 2.33, "N173": -1.06}, "work_function_eV": 2.07, "dipole_e_Å": 2.68}], "notes_on_the_results": {"doubts": ["Its saddle wasn't followed down to the reactants and the products."]}}], "rates": {"celsius": [150, 250, 350], "gas_pressure_Pa": 10, "log10_collisions_with_a_site_per_second": [4.1, 4.1, 4.0], "the_whole_molecule": {"vibrations": "estimated", "entropy_of_adsorption_J_per_mol_K_at_250_C_and_1_bar": -215, "desorption": {"log10_prefactor_per_second_at_250_C": 19.1, "arrhenius_activation_energy_eV_at_250_C": {"r²SCAN+rVV10": 0.76, "optB88-vdW": 0.87}, "log10_rate_constant_per_second": {"r²SCAN+rVV10": [10.0, 11.8, 12.9], "rev-vdW-DF2": [12.0, "at once", "at once"], "optB88-vdW": [8.7, 10.7, 12.0], "spread": [3.3, null, null]}}, "log10_share_of_sites_taken_if_it_did_not_react": {"r²SCAN+rVV10": [-5.9, -7.7, -8.9], "rev-vdW-DF2": [-7.9, -9.3, -10.3], "optB88-vdW": [-4.6, -6.6, -8.0], "spread": [3.3, 2.7, 2.3]}}, "reactions": [{"equation": "HfCp(NMe₂)₃ → C₁₁H₂₂HfN₃* + H*, by C–H scission", "note": "By r²SCAN+rVV10 at 150 °C its H could return within a second, so its rate holds only if that H is carried off.", "vibrations": "estimated", "over_its_transition_state_from_the_bound_molecule": {"log10_prefactor_per_second_at_250_C": 11.6, "arrhenius_activation_energy_eV_at_250_C": {"r²SCAN+rVV10": 1.25, "rev-vdW-DF2": 1.33, "optB88-vdW": 1.29}, "log10_rate_constant_per_second": {"r²SCAN+rVV10": [-3.3, -0.5, 1.5], "rev-vdW-DF2": [-4.3, -1.3, 0.8], "optB88-vdW": [-3.8, -0.9, 1.1], "spread": [1.0, 0.8, 0.7]}}, "log10_reverse_rate_constant_per_second": {"r²SCAN+rVV10": [7.0, 8.2, 9.0], "rev-vdW-DF2": [7.3, 8.5, 9.2], "optB88-vdW": [7.0, 8.2, 9.0], "spread": [0.3, 0.3, 0.2]}, "log10_chance_that_a_colliding_molecule_reacts_before_it_leaves": {"r²SCAN+rVV10": [-13.3, -12.2, -11.4], "rev-vdW-DF2": [-16.3, -14.7, -13.5], "optB88-vdW": [-12.5, -11.6, -10.9], "spread": [3.8, 3.1, 2.6]}, "log10_rate_per_site_per_second_if_it_were_the_only_reaction": {"r²SCAN+rVV10": [-9.2, -8.1, -7.4], "rev-vdW-DF2": [-12.2, -10.6, -9.4], "optB88-vdW": [-8.4, -7.5, -6.9], "spread": [3.8, 3.1, 2.5]}}, {"equation": "HfCp(NMe₂)₃ → Hf(C₅H₅)(NMe₂)₂* + NMe₂*, where the product has changes beyond this equation (1 C–H bond parted)"}, {"equation": "[C₃H₈N]* + HfCp(NMe₂)₃ → NMe₂* + [C₃H₈N]Hf(C₅H₅)(NMe₂)₂*, where the inhibitor's group is in square brackets", "note": "By r²SCAN+rVV10 at 250 °C its product mostly falls back, so its rate rests on the assumed further step, and would be higher if that is quicker.", "vibrations": "estimated", "over_its_transition_state_from_the_bound_molecule": {"log10_prefactor_per_second_at_250_C": 9.4, "log10_rate_constant_per_second": {"r²SCAN+rVV10": [-18.6, -13.3, -9.6], "rev-vdW-DF2": [-19.9, -14.3, -10.5], "optB88-vdW": [-18.0, -12.8, -9.2], "spread": [1.9, 1.5, 1.3]}}, "log10_rate_per_site_per_second_if_it_were_the_only_reaction": {"r²SCAN+rVV10": [-24.7, -23.0, -22.2], "rev-vdW-DF2": [-27.9, -25.5, -24.3], "optB88-vdW": [-23.0, -21.8, -21.2], "spread": [4.9, 3.7, 3.1]}}]}}, "on_the_layer_with_one_molecule_missing": {"the_layer_alone": {"room_above_the_roomiest_site_Å": 3.8, "work_function_eV": 2.96, "dipole_e_Å": 1.92}, "binding": {"value": {"quantity": "adsorption energy of the whole precursor, which is negative where it binds", "eV": {"r²SCAN+rVV10": -1.07, "optB88-vdW": -1.19, "rev-vdW-DF2": -0.88}, "agreement": "The slab's 3 methods with dispersion agree on the sign, and span 0.31 eV, or 29% of r²SCAN+rVV10's value."}, "held_by": "no bond or hydrogen bond, going by distances", "shortest_distances_Å": {"its H to the face's Ru": 2.25}, "height_of_its_Hf_above_the_undisturbed_layer's_highest_heavy_atom_Å": 2.7, "bader_charge_of_the_bound_molecule_e": -0.04}, "reactions": [{"sort": "scission of one of its C–H bonds", "equation": "HfCp(NMe₂)₃ → C₁₁H₂₂HfN₃* + H*, by C–H scission", "outcome": "DFT converged a saddle, which in the learned potential leads from the whole precursor to the products. On the way in between the inhibitors, the potential found no hump that lay above both its own top of the reaction and a level 1.1 eV under the gas.", "values": [{"quantity": "energy of the saddle, from the layer and the gas apart", "eV": {"r²SCAN+rVV10": -0.55, "optB88-vdW": -0.52, "rev-vdW-DF2": -0.3}, "agreement": "The slab's 3 methods with dispersion agree on the sign, and span 0.25 eV, or 45% of r²SCAN+rVV10's value."}, {"quantity": "barrier, from the bound precursor to the saddle", "eV": {"r²SCAN+rVV10": 0.53, "optB88-vdW": 0.67, "rev-vdW-DF2": 0.58}, "agreement": "The slab's 3 methods with dispersion span 0.14 eV, or 26% of r²SCAN+rVV10's value."}, {"quantity": "that top less the same reaction's on the clean face, each from its own reactants apart, in its own cell and at its own best site, which needn't be the same one", "eV": {"r²SCAN+rVV10": 2.51, "optB88-vdW": 1.66, "rev-vdW-DF2": 2.03}, "agreement": "The slab's 3 methods with dispersion agree on the sign, and span 0.85 eV, or 34% of r²SCAN+rVV10's value."}, {"quantity": "reaction energy with all the products on the surface, from the layer and the gas apart", "eV": {"r²SCAN+rVV10": -1.24, "optB88-vdW": -1.1, "rev-vdW-DF2": -0.88}, "agreement": "The slab's 3 methods with dispersion agree on the sign, and span 0.36 eV, or 29% of r²SCAN+rVV10's value."}], "states": [{"state": "the reaction's top", "energy_eV": -0.55, "lengths_Å": {"C169–H174": 1.57, "H174–Ru94": 1.7, "C169–Ru94": 2.4}, "height_of_its_Hf_above_the_undisturbed_layer's_highest_heavy_atom_Å": 2.1, "bonded_neighbours_Å": {"Ru94": "H174 1.70, C169 2.40, 9 Ru at 2.64 to 2.76", "C169": "H172 1.09, H173 1.10, N170 1.41, Ru94 2.40", "H174": "Ru94 1.70"}, "bader_charges_e": {"Ru94": 0.05, "C169": 0.26, "H174": -0.08}, "work_function_eV": 2.78, "dipole_e_Å": 2.06}, {"state": "the products on the surface", "energy_eV": -1.24, "lengths_Å": {"C169–H174": 2.51, "H174–Ru94": 1.87, "C169–Ru94": 2.19}, "height_of_its_Hf_above_the_undisturbed_layer's_highest_heavy_atom_Å": 1.8, "bonded_neighbours_Å": {"Ru94": "H174 1.87, C169 2.19, 9 Ru at 2.65 to 2.77", "C169": "H172 1.10, H173 1.11, N170 1.44, Ru94 2.19", "H174": "Ru99 1.86, Ru94 1.87, Ru98 1.88"}, "bader_charges_e": {"Ru94": 0.16, "C169": 0.18, "H174": -0.28}, "work_function_eV": 2.94, "dipole_e_Å": 1.92}], "positions_Å": {"the reaction's top": "Ru94 0.03 7.80 12.41; Hf149 -0.15 9.14 17.47; C150 -1.83 10.50 16.15; C151 -1.27 11.41 17.09; C152 -1.66 11.00 18.39; C153 -2.45 9.84 18.26; C154 -2.56 9.53 16.88; H155 -1.73 10.55 15.07; H156 -0.66 12.27 16.84; H157 -1.38 11.48 19.32; H158 -2.89 9.27 19.07; H159 -3.10 8.70 16.46; C160 -0.15 6.00 17.86; N161 -0.33 7.32 18.41; C162 -0.72 7.27 19.80; H163 -1.07 5.40 17.93; H164 0.64 5.44 18.41; H165 0.15 6.04 16.81; H166 -0.80 8.27 20.23; H167 0.02 6.72 20.40; H168 -1.69 6.76 19.94; C169 -0.08 7.81 14.80; N170 0.74 8.46 15.75; C171 2.15 8.26 15.55; H172 -1.14 7.88 15.07; H173 0.19 6.75 14.65; H174 -0.18 8.90 13.68; H175 2.41 7.19 15.52; H176 2.73 8.75 16.33; H177 2.48 8.68 14.57; C178 2.41 9.11 19.04; N179 1.37 10.00 18.54; C180 1.65 11.35 18.97; H181 2.48 9.15 20.14; H182 3.40 9.39 18.64; H183 2.21 8.08 18.76; H184 0.89 12.05 18.62; H185 1.69 11.43 20.07; H186 2.62 11.70 18.59"}}, {"sort": "scission of its Hf–NMe₂ bond", "equation": "HfCp(NMe₂)₃ → Hf(C₅H₅)(NMe₂)₂* + NMe₂*"}, {"sort": "an attack at the N that anchors the inhibitor, with a ligand going to the face's Ru", "equation": "[C₃H₈N]* + HfCp(NMe₂)₃ → NMe₂* + [C₃H₈N]Hf(C₅H₅)(NMe₂)₂*"}], "rates": {"celsius": [150, 250, 350], "gas_pressure_Pa": 10, "log10_collisions_with_a_site_per_second": [4.1, 4.1, 4.0], "the_whole_molecule": {"vibrations": "estimated", "entropy_of_adsorption_J_per_mol_K_at_250_C_and_1_bar": -215, "desorption": {"log10_prefactor_per_second_at_250_C": 19.1, "arrhenius_activation_energy_eV_at_250_C": {"r²SCAN+rVV10": 0.96, "rev-vdW-DF2": 0.76, "optB88-vdW": 1.08}, "log10_rate_constant_per_second": {"r²SCAN+rVV10": [7.6, 9.9, 11.3], "rev-vdW-DF2": [10.0, 11.7, 12.9], "optB88-vdW": [6.3, 8.7, 10.4], "spread": [3.7, 3.0, 2.5]}}, "log10_share_of_sites_taken_if_it_did_not_react": {"r²SCAN+rVV10": [-3.5, -5.8, -7.3], "rev-vdW-DF2": [-5.9, -7.7, -8.9], "optB88-vdW": [-2.1, -4.7, -6.3], "spread": [3.8, 3.0, 2.6]}}, "reactions": [{"equation": "HfCp(NMe₂)₃ → C₁₁H₂₂HfN₃* + H*, by C–H scission", "note": "By r²SCAN+rVV10 at 150 °C its H could return within a second, so its rate holds only if that H is carried off.", "vibrations": "estimated", "over_its_transition_state_from_the_bound_molecule": {"log10_prefactor_per_second_at_250_C": 12.6, "arrhenius_activation_energy_eV_at_250_C": {"r²SCAN+rVV10": 0.33, "rev-vdW-DF2": 0.38, "optB88-vdW": 0.48}, "log10_rate_constant_per_second": {"r²SCAN+rVV10": [8.6, 9.3, 9.9], "rev-vdW-DF2": [8.0, 8.9, 9.5], "optB88-vdW": [6.8, 7.9, 8.7], "spread": [1.8, 1.4, 1.2]}}, "log10_reverse_rate_constant_per_second": {"r²SCAN+rVV10": [5.1, 6.7, 7.9], "rev-vdW-DF2": [6.4, 7.8, 8.8], "optB88-vdW": [6.4, 7.8, 8.8], "spread": [1.3, 1.1, 0.9]}, "log10_chance_that_a_colliding_molecule_reacts_before_it_leaves": {"r²SCAN+rVV10": [0.0, -0.6, -1.5], "rev-vdW-DF2": [-2.0, -2.9, -3.4], "optB88-vdW": [-0.1, -0.9, -1.7], "spread": [2.0, 2.3, 1.9]}, "log10_rate_per_site_per_second_if_it_were_the_only_reaction": {"r²SCAN+rVV10": [4.1, 3.4, 2.6], "rev-vdW-DF2": [2.1, 1.2, 0.6], "optB88-vdW": [4.0, 3.2, 2.3], "spread": [2.0, 2.2, 2.0]}}, {"equation": "HfCp(NMe₂)₃ → Hf(C₅H₅)(NMe₂)₂* + NMe₂*"}, {"equation": "[C₃H₈N]* + HfCp(NMe₂)₃ → NMe₂* + [C₃H₈N]Hf(C₅H₅)(NMe₂)₂*, where the inhibitor's group is in square brackets", "note": "By r²SCAN+rVV10 at 250 °C its product mostly falls back, so its rate rests on the assumed further step, and would be higher if that is quicker.", "vibrations": "estimated", "over_its_transition_state_from_the_bound_molecule": {"log10_prefactor_per_second_at_250_C": 9.9, "log10_rate_constant_per_second": {"r²SCAN+rVV10": [-11.6, -7.5, -4.7], "rev-vdW-DF2": [-12.6, -8.3, -5.4], "optB88-vdW": [-12.4, -8.1, -5.2], "spread": [1.0, 0.8, 0.7]}}, "log10_rate_per_site_per_second_if_it_were_the_only_reaction": {"r²SCAN+rVV10": [-15.5, -15.7, -16.0], "rev-vdW-DF2": [-18.5, -17.6, -17.6], "optB88-vdW": [-14.5, -14.0, -14.5], "spread": [4.0, 3.6, 3.1]}}]}}, "run_times": ["annealing of the layer with the learned potential PET-MAD and D3(BJ), 2 runs (148 to 160 atoms): 511 to 815 s each on 16 vCPUs (AMD EPYC, Intel Xeon).", "search for the precursor's poses on the layer with the learned potential PET-MAD and D3(BJ), 2 runs (186 to 198 atoms): 846 to 1,261 s each on 16 vCPUs (AMD EPYC, Intel Xeon).", "search for the precursor's reaction in the layer with the learned potential PET-MAD and D3(BJ), 6 runs (186 to 198 atoms): 2,302 to 6,361 s each on 16 vCPUs (AMD EPYC, Intel Xeon).", "r²SCAN+rVV10 relaxation of a molecule in the DFT code, with the learned potential PET-MAD choosing the steps (38 atoms): 99 s on 16 vCPUs (AMD EPYC).", "r²SCAN+rVV10 single point of a molecule in the DFT code, with a search for lower electronic states (38 atoms): 65 s on 16 vCPUs (AMD EPYC).", "r²SCAN+rVV10 relaxation, with the learned potential PET-MAD choosing the steps, 27 runs (148 to 198 atoms): 173 to 2,850 s each on 16 vCPUs (AMD EPYC, Intel Xeon).", "anneals by molecular dynamics, and relaxations with a learned potential, and not DFT, 14 runs (186 to 198 atoms): 135 to 269 s each on one shared H100.", "r²SCAN+rVV10 single point, with a search for lower electronic states, 16 runs (148 to 198 atoms): 1,555 to 7,979 s each on 16 vCPUs (AMD EPYC, Intel Xeon).", "r²SCAN+rVV10 search for a saddle in the DFT code, with the learned potential PET-MAD choosing the steps, 12 runs (186 to 198 atoms): 287 to 7,788 s each on 16 vCPUs (AMD EPYC, Intel Xeon).", "rev-vdW-DF2 single point, with a search for lower electronic states, 16 runs (148 to 198 atoms): 739 to 3,088 s each on 16 vCPUs (AMD EPYC, Intel Xeon).", "optB88-vdW single point, with a search for lower electronic states, 16 runs (148 to 198 atoms): 672 to 2,993 s each on 16 vCPUs (AMD EPYC, Intel Xeon).", "rev-vdW-DF2 single point of a molecule in the DFT code, with a search for lower electronic states (38 atoms): 35 s on 16 vCPUs (AMD EPYC).", "optB88-vdW single point of a molecule in the DFT code, with a search for lower electronic states (38 atoms): 25 s on 16 vCPUs (AMD EPYC)."]}